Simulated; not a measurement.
{"formula": "Bi3B6O14", "space_group": "P1", "property": "effective masses", "method": {"name": "r²SCAN without spin–orbit coupling or phonons, as the bare bands' conductivity masses, averaged over each edge's carriers at 300 K", "program": "The DFT code and BoltzTraP2 26.3.1", "known_error": "We have no test on magnets, whose masses depend strongly on the functional."}, "notes": ["A carrier's mass is the harmonic mean over directions.", "The distance to the next band is the least at one k-point, among the states within 0.1 eV of the edge.", "A density-of-states mass is that of one band with both spins which would hold as many carriers.", "Spin–orbit coupling on its heavy atoms can change the masses markedly.", "The moments are held in their order, which a real crystal may have lost at 300 K. Another order, even of nearly the same energy, can halve or double a heavy mass.", "Coordinates of k are in the reciprocal axes of the conventional cell.", "The remaining notes are on the crystal's structure and ground state.", "r²SCAN can choose the wrong magnetic order, or give one to a crystal that really has none."], "caution": "Some of these results are doubtful; see the notes after them.", "structure": {"cell": {"a": 6.614, "b": 6.581, "c": 6.58, "alpha": 58.82, "beta": 88.78, "gamma": 87.28}, "sites": [["Bi", "1a", 0, 0, 0], ["Bi", "1a", 0.3073, 0.6042, 0.5942], ["Bi", "1a", 0.5993, 0.3795, 0.1599], ["B", "1a", 0.1477, 0.4408, 0.1757], ["B", "1a", 0.3314, 0.1593, 0.5827], ["B", "1a", 0.4864, 0.0123, 0.987], ["B", "1a", 0.6406, 0.9018, 0.7023], ["B", "1a", 0.8866, 0.6255, 0.6533], ["B", "1a", 0.9901, 0.0493, 0.5062], ["O", "1a", -0.0044, 0.6275, 0.1122], ["O", "1a", 0.1491, 1.0288, 0.6691], ["O", "1a", 0.2896, 0.3986, 0.3735], ["O", "1a", 0.2972, 0.4682, 0.9904], ["O", "1a", 0.3136, 0.9242, 0.1459], ["O", "1a", 0.413, 0.2131, 0.7518], ["O", "1a", 0.4764, 0.0207, 0.5255], ["O", "1a", 0.5781, 0.8329, 0.9397], ["O", "1a", 0.6453, 0.0937, 0.0792], ["O", "1a", 0.6974, 0.6591, 0.7243], ["O", "1a", 0.8062, 0.0605, 0.6219], ["O", "1a", 0.9931, 0.8257, 0.4954], ["O", "1a", 0.9945, 0.4231, 0.7171], ["O", "1a", 1.0236, 0.2306, 0.2608]], "relaxed_in": "r²SCAN", "starting_structure": "a calculated one from the Materials Project"}, "values": {"electron_mass_mₑ": 2.4, "electron_masses_by_direction_mₑ": {"at 11° from the normal to the ac plane": 1.0, "at 6° from the normal to the bc plane": 4.4, "at 7° from c": 23}, "electron_density_of_states_mass_mₑ": 3.8, "effective_density_of_conduction_states_at_300_K_per_cm3": 1.9e+20, "conduction_bottom_at": "near k = (−0.12, 0.07, 0.17)", "distance_to_the_next_conduction_band_of_its_spin_eV": 3.79, "distance_to_the_conduction_bottom_of_the_other_spin_eV": 3.62, "hole_mass_mₑ": 2.5, "hole_masses_by_direction_mₑ": {"at 4° from the normal to the bc plane": 1.3, "at 15° from the normal to the ac plane": 3.2, "at 16° from c": 9.6}, "hole_density_of_states_mass_mₑ": 3.8, "effective_density_of_valence_states_at_300_K_per_cm3": 1.8e+20, "valence_top_at": "zone-boundary point k = (0.5, 0.5, 0.5)", "distance_to_the_next_valence_band_of_its_spin_eV": 0.23, "distance_to_the_valence_top_of_the_other_spin_eV": 0.01}, "ground_state": {"method": "r²SCAN", "program": "dft", "energy_above_hull_meV_per_atom": 76, "magnetic_order": "ferromagnetic", "kind_of_order_is_decided_in_this_method": false}, "notes_on_the_results": {"notes": ["HSE06 puts the conduction bottom at Γ, so the electrons' masses may differ from these.", "HSE06 puts the valence top near k = (0.5, 0.25, −0.25), so the holes' masses may differ from these.", "The gap of these bands, 0.21 eV, is well under HSE06's, 0.79, so their edges may be other states than the real ones, or have other shapes.", "The remaining notes are on the crystal's structure and ground state.", "The crystal's relaxation moved far from the starting structure.", "Another structure of this formula, one from the Materials Project in space group P1 too but with its atoms arranged differently, lies 7 meV per atom below the crystal.", "The magnetic order is undecided, since the lowest states are too close to rank with confidence.", "In r²SCAN, a gap as narrow as this crystal's is often half the real one, or less.", "By the formula's charges, its Bi has a partly filled s shell, so in the real crystal those ions may split into two valences, and have no moments. In our tests the lowest forms of BaBiO₃, SrBiO₃ and BiO₂ had two Bi sites and no moments."]}, "run_times": {"this_property": ["r²SCAN single point with band energies, 6 runs (23 atoms, 180 k-points, spin-polarised): from 39 s (bands at 1 k-point) to 1.9 min (bands at 320 k-points) on 16 vCPUs (AMD EPYC), summing to 7.6 min.", "BoltzTraP2, band interpolation and Boltzmann transport (23 atoms, 5 bands, 660 irreducible k-points): 16 s on 4 vCPUs (AMD EPYC).", "Together these used 2.0 vCPU-hours."]}}